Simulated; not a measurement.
{"formula": "Ra2PuSnO6", "space_group": "Fm-3m", "property": "relaxed structure and formation energy", "method": {"name": "r²SCAN", "program": "dft", "known_error": "On compounds of Pa to Cm in our tests, with or without rVV10, it missed over 50 measured formation enthalpies by 0.07 to 0.08 eV per atom and 147 volumes by 2.2% on average."}, "notes": ["DFT took every step of the relaxation. No distortion of lower symmetry was looked for, except any that an order of spins or orbitals brings, so the crystal may be unstable against one.", "The values with spin–orbit coupling rest on a further run, with no atom moved and the spins started along c. All the others leave it out. With Pa to Cm we haven't tested the coupling's effect on the formation energy against measurement, and it can differ much between functionals and between programs.", "The hull is built from a list of measured and predicted phases of these elements, in the same method. Most of those were relaxed by a learned potential and then loosely by DFT, which in a few left the potential's cell as it was.", "In our tests the cohesive energies of Th to Cm missed by up to 1 eV per atom.", "The density takes Pu's mass number as 244.", "Our list of phases has no other structure of this formula, so none was compared.", "Nearly all the compounds of Ra from which the hull is built are copies of like elements' compounds, so a missing competing phase is likelier than usual.", "A partly filled 5f shell has several states in r²SCAN, and a calculation can end in one that is up to 0.1 eV per atom above the lowest, with another gap and another ranking of the magnetic orders.", "The moments on plutonium are the spins alone, without the orbital moment, which opposes the spin and is usually as large or larger. The real moments on plutonium, and their order, may be quite different, or they may vanish.", "Radium and plutonium have no stable isotopes, so this crystal is radioactive.", "Its gap is called direct or indirect in the zone of the magnetic cell, which is twice as large as the crystal's primitive cell and folds its bands. r²SCAN puts the filled 5f levels of plutonium too high and the empty ones too low, so the real gap may be much wider than r²SCAN's, as it was by 1.5 to 2 eV in our tests of three dioxides.", "r²SCAN can choose the wrong magnetic order, or give one to a crystal that really has none."], "values": {"formation_energy_eV_per_atom": -2.839, "energy_above_hull_meV_per_atom": 0, "cohesive_energy_eV_per_atom": 5.49, "band_gap_eV": 0.91, "gap_is_direct": true, "least_direct_gap_eV": 0.91, "density_g_per_cm3": 9.49, "volume_Å3_per_atom": 15.94, "magnetic_order": "antiferromagnetic", "kind_of_order_is_decided_in_this_method": true, "net_moment_μB_per_formula_unit": 0.0, "formation_energy_with_spin_orbit_eV_per_atom": -2.863, "band_gap_with_spin_orbit_eV": 0.96, "dimensions_of_bonding": 3, "is_polar": false, "nearest_neighbours_Å": {"Sn–O": 2.08, "Pu–O": 2.22, "Ra–O": 3.04}, "neighbours": {"Ra": "12 O at 3.04 Å [RaO₁₂ cuboctahedron]", "Pu": "6 O at 2.22 Å [PuO₆ octahedron]", "Sn": "6 O at 2.08 Å [SnO₆ octahedron]", "O": "1 Sn at 2.08 Å, 1 Pu at 2.22 Å and 4 Ra at 3.04 Å"}, "shortest_distances_of_other_pairs_Å": {"Ra–Pu": 3.73, "Ra–Sn": 3.73}, "lowest_mixture_of_other_formulas": [{"formula": "RaSnO3", "space_group": "Pm-3m", "share_of_atoms": 0.5, "formation_energy_eV_per_atom": -2.365, "structure_is_by_analogy": true}, {"formula": "RaPuO3", "space_group": "R-3c", "share_of_atoms": 0.5, "formation_energy_eV_per_atom": -3.28, "structure_is_by_analogy": true}], "energy_above_that_mixture_meV_per_atom": -17}, "structure": {"cell": {"a": 8.607}, "sites": [["Ra", "8c", 0.25, 0.25, 0.25], ["Pu", "4a", 0, 0, 0], ["Sn", "4b", 0.5, 0.5, 0.5], ["O", "24e", 0.2578, 0, 0]], "relaxed_in": "r²SCAN", "before_relaxation": {"source": "a guess, made by putting other elements into another crystal's structure, with its cell estimated from like compounds, by learned potentials and a fit to DFT's volumes", "space_group": "Fm-3m", "cell": {"a": 8.635}, "sites": [["Ra", "8c", 0.25, 0.25, 0.25], ["Pu", "4a", 0, 0, 0], ["Sn", "4b", 0.5, 0.5, 0.5], ["O", "24e", 0.2575, 0, 0]]}}, "notes_on_the_results": {"notes": ["Through its 12 O, Ra shares faces with 6 Ra, 4 Pu and 4 Sn, and corners with 12 Ra. Through its 6 O, Pu shares faces with 8 Ra, and corners with 6 Sn. Through its 6 O, Sn shares faces with 8 Ra, and corners with 6 Pu.", "The formation energy is relative to bcc Ra, distorted δ-Pu (not its usual form, antiferromagnetic in r²SCAN, unlike the real metal), grey Sn and O₂ molecules.", "The relaxed crystal is itself among the listed phases, one built by analogy with a form of Ba₂CeSnO₆."]}, "run_times": {"relaxation_and_ground_state": ["r²SCAN single point, 6 runs (spin-polarised): from 11 s (10 atoms, 128 k-points, light settings) to 69 s (20 atoms, 64 k-points, light settings) on 4 vCPUs (Intel Xeon), summing to 3.1 min.", "r²SCAN single point (20 atoms, 108 k-points, spin-polarised): 23 s on 16 vCPUs (Intel Xeon).", "r²SCAN relaxation (10 atoms, 5×5×5 k-mesh, spin-polarised, 5 steps): 55 s on 4 vCPUs (Intel Xeon).", "r²SCAN relaxation (20 atoms, 108 k-points, spin-polarised, 5 steps): 87 s on 16 vCPUs (Intel Xeon).", "r²SCAN single point with band energies, 2 runs (20 atoms, 108 k-points, spin-polarised): 30 s (bands at 25 k-points) and 44 s (bands at 50 k-points) on 16 vCPUs (Intel Xeon).", "r²SCAN single point with band energies (20 atoms, 32 k-points, bands at 8 k-points, spin-polarised): 71 s on 4 vCPUs (Intel Xeon).", "r²SCAN+SOC single point with band energies (20 atoms, 32 k-points, bands at 8 k-points): 4.7 min on 16 vCPUs (Intel Xeon).", "Together these used 2.4 vCPU-hours."]}}